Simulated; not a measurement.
{"formula": "CaScAsO", "space_group": "Pmma", "property": "spin–orbit splittings at the band edges", "method": {"name": "r²SCAN with spin–orbit coupling", "program": "dft", "known_error": "In our tests on 11 semiconductors with no atom heavier than tellurium, r²SCAN's split-off energies were typically 5% under the measured ones (in Carrier and Wei, arXiv:cond-mat/0403409), while its gaps are usually too narrow, and its spin splittings have had only one test against measurement (Sakano et al., arXiv:1205.3005)."}, "notes": ["The bands, and so the gap, were made self-consistent with spin–orbit coupling, with no atom moved.", "The crystal has an inversion, which with time reversal keeps every level twofold, so no band's spins are split.", "Coordinates of k are in the reciprocal axes of the conventional cell."], "caution": "The crystal's structure or ground state is in some doubt; see the notes after the results.", "structure": {"cell": {"a": 6.12, "b": 4.042, "c": 6.67}, "sites": [["Ca", "2e", 0.25, 0, 0.346], ["Sc", "2b", 0, 0.5, 0], ["As", "2e", 0.25, 0, 0.7945], ["O", "2f", 0.25, 0.5, 0.2037]], "relaxed_in": "r²SCAN", "starting_structure": "a calculated one from the Open Quantum Materials Database"}, "values": {"r²SCAN_gap_without_the_coupling_eV": 0.1, "r²SCAN_gap_with_the_coupling_eV": 0.09, "valence_top_at": "zone-boundary point k = (0, 0, 0.5)", "conduction_bottom_at": "Γ", "valence_spin_splitting_meV": 0, "valence_spin_splitting_coefficient_α_eV_Å": 0, "conduction_spin_splitting_meV": 0, "conduction_spin_splitting_coefficient_α_eV_Å": 0}, "ground_state": {"method": "r²SCAN", "program": "dft", "energy_above_hull_meV_per_atom": 75, "magnetic_order": "none"}, "notes_on_the_results": {"notes": ["Without the coupling, neither edge is a threefold level that lies clear of the other bands, so no split-off energy is given.", "The remaining notes are on the crystal's structure and ground state.", "In r²SCAN, a gap as narrow as this crystal's is often half the real one, or less."]}, "run_times": {"this_property": ["r²SCAN+SOC single point with band energies (8 atoms, 90 k-points, with a search for the band edges over many further k-points): 11 s on 16 vCPUs (AMD EPYC)."]}}